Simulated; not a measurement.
{"formula": "HgCr2O7", "space_group": "P3_2", "property": "orbital make-up of the electronic states", "method": {"name": "r²SCAN+rVV10, with Löwdin's projections of the states", "program": "our DFT code", "known_error": "In our tests on 61 crystals, our DFT code and VASP agreed within 0.05 eV on a centre and 1 point on a share nine times in ten, but another choice of orbitals often changes a share by 10 to 60% of itself, and typically moves a centre by 0.1 eV, or by 0.3 for an early metal's d and 0.7 for a metal's p."}, "notes": ["Our DFT code projects the states on free atoms' orbitals, made orthogonal by Löwdin's method, and our own script averages over energy, so counts and shares are approximate.", "A shell's centre is the mean energy of the middle 80% of its filled states, over all its element's atoms, and its marks are the means around their 10% and 90% points. Its count includes its share of the bonds, so a formally empty shell has one too.", "What a shell has below the lowest energy that is counted, as in the 2s bands of N, O and F, is left out, so its count can be short.", "Energies are from the valence-band top, and states are counted down to −12 eV, or −17 for Hg 5d. A shell may have gaps between its marks, so its centre is a mean and needn't be a level. Weight in a distant band can pull a mark far out, and the centre too.", "The shares of the highest filled and the lowest empty state are means over any states that are degenerate with them. Those within 0.3 eV can differ, since a flatter band nearby can outweigh that state.", "The rest of the states lies in shells that aren't named, such as most elements' outer s, or in no orbital, as between the atoms. Most metals' empty p shells aren't projected on, so their neighbours' counts and shares take in part of that weight.", "These states are calculated without spin–orbit coupling, which would split Hg 5d.", "The remaining notes are on the crystal's structure and ground state.", "The gap in r²SCAN+rVV10 is typically 20 to 30% too narrow, by our tests."], "structure": {"cell": {"a": 7.074, "c": 9.483}, "sites": [["Hg", "3a", 0.0299, 0.2453, 0], ["Cr", "3a", 0.0782, 0.4314, 0.6664], ["Cr", "3a", 0.4032, 0.0892, 0.6721], ["O", "3a", 0.0314, 0.3116, 0.4996], ["O", "3a", 0.0315, 0.2363, 0.7856], ["O", "3a", 0.034, 0.244, 0.2145], ["O", "3a", 0.2988, 0.6758, 0.009], ["O", "3a", 0.4541, 0.3885, 0.9777], ["O", "3a", 0.4655, 0.3935, 0.3605], ["O", "3a", 0.4809, 0.341, 0.676]], "relaxed_in": "r²SCAN+rVV10", "starting_structure": "a calculated one from the Materials Project"}, "values": {"filled_shells": {"Hg 5d": {"electrons_per_atom": 9.7, "centre_eV": -4.74, "lower_mark_eV": -6.1, "upper_mark_eV": -2.3}, "Cr 3d": {"electrons_per_atom": 3.9, "centre_eV": -3.79, "lower_mark_eV": -5.1, "upper_mark_eV": -2.3}, "O 2p": {"electrons_per_atom": 4.6, "centre_eV": -2.43, "lower_mark_eV": -4.9, "upper_mark_eV": -0.5}}, "shares_within_0.3_eV_of_the_valence_band_top_percent": {"O 2p": 93, "Hg 5d": 4, "Cr 3d": 1, "the rest": 2}, "shares_within_0.3_eV_of_the_conduction_band_bottom_percent": {"Cr 3d": 54, "O 2p": 32, "Hg 5d": 1, "the rest": 13}, "shares_of_the_highest_filled_state_percent": {"O 2p": 85, "Hg 5d": 9, "Cr 3d": 1, "the rest": 5}, "shares_of_the_lowest_empty_state_percent": {"Cr 3d": 55, "O 2p": 29, "Hg 5d": 1, "the rest": 16}}, "ground_state": {"method": "r²SCAN+rVV10", "program": "our DFT code", "energy_above_hull_meV_per_atom": 13, "magnetic_order": "none"}, "run_times": {"this_property": ["Our DFT code, r²SCAN+rVV10 single point with density of states (30 atoms, 48 k-points, 486-point k-mesh for the density of states): 78 s on 16 vCPUs (AMD EPYC)."]}}